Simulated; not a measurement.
{"material": "amorphous Si₂N₂O", "defect": "interstitial Au", "method": "These results are calculated by density functional theory, in the hybrid HSE06 unless a key names another functional. The film is modelled by 6 periodic cells, with no surface, which were chosen from 32 for a low energy, a wide gap and few dangling bonds. First the learned potential PET-MAD-S 1.6 quenched 1 from the melt at about 60 K/ps, with springs to keep hot anions from pairing; learned NEP potentials quenched 5 from the melt at about 4 K/ps and a chosen density, with springs against gas molecules, and the learned PET-MAD-S 1.6 annealed those. r²SCAN then aged each by keeping whichever of over 100 local disturbances lowered it, and r²SCAN+rVV10 relaxed it to zero stress. Plain r²SCAN then relaxed its atoms once more. Each site is a random hollow of a cell. The film only relaxes about the defect, and isn't melted or annealed with it, so an impurity that was there during growth may be bonded otherwise. The search can move the defect by a bond or more, and to another place at each charge. Our plane-wave PAW DFT code relaxed each charge at fixed volume and spin, first in r²SCAN (500 eV) from distorted starts and from the neighbouring charges' structures, and then in HSE06 (450 eV) from the best of those, at the k-point (¼, ¼, ¼), with Γ too for the band edges. Spin–orbit coupling and zero-point motion are left out. Charged cells have Kumagai and Oba's correction, and vertical levels that of Gake et al., both in our own code, with the film's dielectric constants from perturbation theory in r²SCAN, at Γ in one to three of its cells.", "known_error": "In our tests, mostly on vacancies, H and main-group guests in oxides and nitrides, a site's thermodynamic level in HSE06 moved by 0.05 eV in VASP at the same structures (root mean square), by 0.2 in a cell four times as large, and by 0.2 with 60% more starts, which moved a mean of six sites by 0.1. Most hardly moved, and a few by 1 eV or more. Those starts moved HSE06's vertical levels by 0.4 eV, and formation energies in both HSE06 and r²SCAN by 0.2, apart from two sites in Si₃N₄. Where we compared them, HSE06's gaps of such cells lay from about 1.5 eV under measured ones (SiO₂ and AlN) to about 1 over (Nb₂O₅), so whether a level near an edge is in a real film's gap isn't settled.", "check_against_measurements": "We found no measured level of an identified defect in an amorphous nitride. In HSE06, eleven vertical levels in amorphous oxides were 0.9 eV from measured absorption, photoemission and detrapping energies (root mean square), which misses our bar of 0.6, though an absorption also has the attraction that these leave out. The error in a change was 1.2 eV, against 2.1 for predicting none. HSE06's thermodynamic levels in two silicate glasses failed against redox potentials in melts: under 80% of pairs were in order, and changes were worse than predicting none. A melt compensates each charge and these cells don't, and the errors follow the defect's charge, by about 1 eV for each unit.", "definitions": "A level is the Fermi level at which two relaxed charges are equal in energy, whatever barrier lies between them. A vertical level keeps the atoms of its first charge, and has no attraction between electron and hole. Each method's edges are its own highest filled and lowest empty levels of the same cell with nothing added. They can be tail states, and they and the film's own traps can lie on the miscoordinated atoms that a fast quench leaves. U is the level at which a charge gains an electron less that at which it loses one. It is given only at sites where every carrier is on or beside the defect, and the spin on the Au changes in both steps with no bond between anions made or broken, so its mean needn't be the difference of the mean levels. A carrier counts as spread if under about half of it lies in a sphere of 15 atoms' volume. So small a cell can't hold a shallow, hydrogen-like state. A state with no unpaired electron is spin-restricted. Each method has its own state of each charge, which is the lowest that it found, except that one with a spread carrier has to be 0.7 eV lower to count, and one with a carrier trapped elsewhere 0.5 eV. Charges that weren't tried can be lower, as the film itself can trap further carriers. A bond is any contact within 0.45 Å of the covalent radii's sum that no third atom bridges at over 80°. Formation energies have the Fermi level at the method's own valence edge, and exchange atoms with fcc Au. They leave out what the glass itself gained, where undoing the defect shows a gain. If the Au held all the change, its formal valence would be the charge. An atom's spin or share is that in its Voronoi cell.", "charges_tried": ["+2", "+1", "0", "−1"], "charges_left_out_as_too_large_for_the_cell": ["+3"], "site": "1 of 6", "place_angstrom": [7.54, 9.9, 10.39], "the_host_cells_atoms_by_number_of_bonds_in_r2scan": {"N": {"3": 44}, "O": {"2": 22}, "Si": {"4": 44}}, "structure_before_relaxing_made_from_the_r2scan_host": {"lattice_angstrom": [[11.022, -0.137, 0.061], [-0.137, 10.921, 0.035], [0.061, 0.035, 10.791]], "positions_angstrom": {"N1": [3.45, 0.89, 3.95], "N2": [7.99, 3.3, 9.17], "N3": [1.53, 9.65, 4.34], "N4": [6.12, 5.06, 7.89], "N5": [3.49, 0.44, 9.02], "N6": [10.26, 2.83, 3.14], "N7": [5.55, 7.4, 6.23], "N8": [6.37, 1.04, 4.39], "N9": [5.03, 4.61, 10.49], "N10": [3.64, 9.05, 10.58], "N11": [4.93, 0.68, 6.58], "N12": [4.88, 2.7, 8.5], "N13": [4.54, 2.79, 2.05], "N14": [6.62, 2.12, 0.44], "N15": [1.38, 8.79, 1.58], "N16": [0.16, 9.2, 6.72], "N17": [6.08, 4.74, 2.17], "N18": [4.64, 6.94, 9.14], "N19": [0.5, 1.02, 10.42], "N20": [4.67, 9.4, 4.94], "N21": [1.73, 7.89, 9.53], "N22": [10.86, 1.03, 7.78], "N23": [0.22, 6.28, 5.93], "N24": [6.95, 2.76, 6.6], "N25": [2.53, 2.38, 7.16], "N26": [7.3, 9.43, 4.46], "N27": [10.36, 9.59, 9.31], "N28": [8.84, 5.11, 7.34], "N29": [10.56, 7.89, 3.03], "N30": [3.05, 0.75, 0.91], "N31": [2.53, 7.8, 6.18], "N32": [8.3, 6.75, 2.13], "N33": [10.37, 7.36, 0.24], "N34": [9.1, 0.98, 10.05], "N35": [9.21, 7.87, 5.26], "N36": [0.75, 1.43, 5.12], "N37": [8.6, 5.72, 10.04], "N38": [2.05, 6.96, 3.7], "N39": [0.64, 3.85, 7.04], "N40": [9.26, 0.19, 4.24], "N41": [9.79, 4.44, 0.94], "N42": [3.1, 6.57, 0.95], "N43": [4.09, 9.12, 7.78], "N44": [10.11, 7.2, 8.21], "O45": [8.88, 10.09, 6.84], "O46": [9.87, 9.85, 1.2], "O47": [10.54, 3.34, 9.5], "O48": [2.37, 10.61, 6.56], "O49": [6.84, 0.93, 8.58], "O50": [6.06, 7.17, 3.55], "O51": [3.49, 4.93, 3.18], "O52": [5.25, 3.57, 4.64], "O53": [3.29, 4.76, 8.22], "O54": [2.64, 5.07, 5.75], "O55": [0.96, 5.16, 2.22], "O56": [7.74, 3.3, 3.99], "O57": [2.48, 2.73, 9.91], "O58": [1.22, 2.88, 1.32], "O59": [0.76, 0.7, 2.84], "O60": [7.61, 0.08, 2.02], "O61": [5.17, 0.2, 2.26], "O62": [9.73, 3.52, 5.61], "O63": [5.55, 10.76, 10.72], "O64": [5.86, 6.99, 0.84], "O65": [9.43, 5.41, 3.97], "O66": [7.38, 7.38, 8.23], "Si67": [5.92, 6.76, 7.84], "Si68": [9.25, 3.81, 4.11], "Si69": [10.39, 4.69, 6.56], "Si70": [5.65, 3.52, 0.91], "Si71": [5.9, 1.73, 7.52], "Si72": [6.59, 2.67, 4.93], "Si73": [6.59, 6.4, 2.18], "Si74": [6.31, 0.56, 1.16], "Si75": [4.82, 4.06, 3.15], "Si76": [1.79, 0.45, 4.12], "Si77": [10.37, 7.54, 6.53], "Si78": [-0.01, 8.1, 9.4], "Si79": [3.89, 10.71, 10.58], "Si80": [7.62, 0.06, 3.66], "Si81": [3.29, 2.1, 8.67], "Si82": [8.79, 9.6, 5.28], "Si83": [3.92, 1.23, 2.32], "Si84": [9.26, 6.14, 0.75], "Si85": [4.81, 4.37, 8.78], "Si86": [4.87, 0.24, 4.88], "Si87": [9.22, 4.12, 10.12], "Si88": [6.03, 8.3, 4.73], "Si89": [10.08, 10.69, 10.61], "Si90": [1.87, 6.44, 5.35], "Si91": [4.15, 8.36, 6.25], "Si92": [1.65, 9.28, 5.99], "Si93": [9.28, 7.0, 3.66], "Si94": [0.86, 2.12, 6.69], "Si95": [7.5, 4.04, 7.65], "Si96": [10.61, 1.26, 3.86], "Si97": [2.34, 4.12, 7.06], "Si98": [3.67, 10.72, 7.55], "Si99": [4.69, 6.29, 10.82], "Si100": [10.53, 1.73, 9.34], "Si101": [10.69, 8.48, 1.47], "Si102": [2.33, 8.04, 0.41], "Si103": [8.66, 6.42, 8.5], "Si104": [7.6, 1.76, 9.76], "Si105": [0.05, 3.86, 1.82], "Si106": [10.28, 10.24, 7.7], "Si107": [1.23, 8.39, 3.25], "Si108": [1.76, 1.75, 0.3], "Si109": [2.42, 5.86, 2.42], "Si110": [3.47, 8.23, 9.07], "Au111": [7.54, 9.9, 10.39]}}, "gap_in_hse06_ev": 5.14, "gap_in_r2scan_ev": 4.16, "levels": [{"charges": "+2/+1", "above_valence_edge_in_hse06_ev": -0.21, "below_conduction_edge_in_hse06_ev": 5.34, "above_valence_edge_in_r2scan_ev": -0.66, "notes_on_hse06": ["Here it lies below the valence edge, so charge +2 is at best metastable.", "Here a carrier lies mainly on the film's atoms beyond the defect's first neighbours at charge +2, in a trap that the film has anyway or that the defect made."]}, {"charges": "+1/0", "above_valence_edge_in_hse06_ev": 2.61, "below_conduction_edge_in_hse06_ev": 2.52, "above_valence_edge_in_r2scan_ev": 1.84}, {"charges": "0/−1", "above_valence_edge_in_hse06_ev": 2.31, "below_conduction_edge_in_hse06_ev": 2.82, "above_valence_edge_in_r2scan_ev": 1.49}, {"charges": "+1/−1", "above_valence_edge_in_hse06_ev": 2.46, "below_conduction_edge_in_hse06_ev": 2.67, "above_valence_edge_in_r2scan_ev": 1.66}], "vertical_levels": [{"from_charge": "+1", "to_charge": "0", "above_valence_edge_in_hse06_ev": 4.27, "below_conduction_edge_in_hse06_ev": 0.86}, {"from_charge": "0", "to_charge": "+1", "above_valence_edge_in_hse06_ev": 1.18, "below_conduction_edge_in_hse06_ev": 3.95}, {"from_charge": "0", "to_charge": "−1", "above_valence_edge_in_hse06_ev": 3.99, "below_conduction_edge_in_hse06_ev": 1.14}, {"from_charge": "−1", "to_charge": "0", "above_valence_edge_in_hse06_ev": 1.25, "below_conduction_edge_in_hse06_ev": 3.88}], "u_by_charge_in_hse06_ev": {"0": -0.3}, "states_in_hse06": [{"charge": "+2", "unpaired_electrons": 1, "carriers": "some trapped elsewhere in the film", "formation_energy_in_r2scan_ev": 1.8, "correction_included_in_hse06_ev": 1.67, "bonds_of_the_added_Au": "O at 2.21, O at 2.21 Å", "atoms_with_most_spin": [{"atom": "N21", "spin": 0.46, "from_the_added_atom_angstrom": 5.6, "bonds": "Si at 1.81, Si at 1.84, Si at 1.85 Å"}, {"atom": "N10", "spin": 0.45, "from_the_added_atom_angstrom": 4.0, "bonds": "Si at 1.72, Si at 1.73, Si at 1.74 Å"}], "unpaired_electrons_tried_in_either_method": [1], "starts": {"HSE06": 2, "r²SCAN": 15}, "largest_force_ev_per_angstrom": 0.02, "relaxed_positions_of_atoms_that_moved_over_0.15_angstrom": {"N10": [3.5, 9.09, 10.5], "Au111": [7.01, 9.59, 8.57]}}, {"charge": "+1", "unpaired_electrons": 0, "carriers": "on or beside the defect", "lowest_of_the_charges_tried_at_fermi_levels": "below 2.46 eV", "formation_energy_in_r2scan_ev": 1.14, "correction_included_in_hse06_ev": 0.6, "bonds_of_the_added_Au": "O at 2.21, O at 2.23 Å", "unpaired_electrons_tried_in_either_method": [0, 2], "starts": {"HSE06": 2, "r²SCAN": 14}, "largest_force_ev_per_angstrom": 0.01, "relaxed_positions_of_atoms_that_moved_over_0.15_angstrom": {"Au111": [7.0, 9.59, 8.6]}}, {"charge": "0", "unpaired_electrons": 1, "carriers": "on or beside the defect", "formation_energy_in_r2scan_ev": 2.98, "bonds_of_the_added_Au": "none", "atoms_with_most_spin": [{"atom": "Au111", "spin": 0.61}], "unpaired_electrons_tried_in_either_method": [1], "starts": {"HSE06": 2, "r²SCAN": 21}, "largest_force_ev_per_angstrom": 0.014, "relaxed_positions_of_atoms_that_moved_over_0.15_angstrom": {"Au111": [7.53, 9.13, 10.32]}}, {"charge": "−1", "unpaired_electrons": 0, "carriers": "on or beside the defect", "lowest_of_the_charges_tried_at_fermi_levels": "above 2.46 eV", "formation_energy_in_r2scan_ev": 4.47, "correction_included_in_hse06_ev": -0.06, "bonds_of_the_added_Au": "Si at 2.36 Å", "unpaired_electrons_tried_in_either_method": [0], "starts": {"HSE06": 2, "r²SCAN": 14}, "largest_force_ev_per_angstrom": 0.017, "relaxed_positions_of_atoms_that_moved_over_0.15_angstrom": {"N5": [3.23, 0.42, 8.98], "N30": [2.91, 0.7, 0.98], "O60": [7.68, 0.38, 2.16], "O61": [5.25, 0.04, 2.15], "O63": [5.18, 11.26, 10.58], "Si74": [6.43, 0.36, 0.99], "Si79": [3.68, 10.77, 10.56], "Si83": [4.02, 1.1, 2.25], "Au111": [7.32, 9.49, 10.66]}}]}